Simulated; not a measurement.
{"formula": "ScIrSn", "space_group": "P-62m", "property": "relaxed structure and formation energy", "method": {"name": "r²SCAN", "program": "our DFT code", "known_error": "On alloys and other crystals with few anions or none in our tests, it missed measured formation enthalpies by 0.05 eV per atom and volumes by 1.5% on average. Its competing phases and elements may have used any of our builds. Put on one zero, their energies agreed within 0.13 meV per atom in nine of ten, but about one magnetic run in fifty ended in another state."}, "notes": ["A learned potential took the relaxation's first steps, and DFT finished it. No distortion of lower symmetry was looked for, except any that an order of spins or orbitals brings, so the crystal may be unstable against one.", "The values with spin–orbit coupling rest on a further run, with no atom moved. All the others leave it out. In our tests on six compounds, our DFT code and VASP differed by 0.01 eV per atom on average in the coupling's effect on the formation energy.", "The hull is built from a list of measured and predicted phases of these elements, in the same method. Most of those were relaxed by a learned potential and then loosely by DFT, which in a few left the potential's cell as it was.", "In our tests the cohesive energies of 22 transition metals missed by 0.4 eV per atom on average, and a compound carries its elements' errors in proportion.", "The states at the Fermi level are averaged over about 0.1 eV.", "A label such as Ir1 counts that element's sites, in the structure's order.", "The formation energy is relative to hcp Sc (ferromagnetic in r²SCAN, unlike the real metal; the moments lower that metal by about 40 meV per Sc atom), fcc Ir and grey Sn.", "r²SCAN puts grey tin, the reference for Sn, about 0.1 eV per atom too far below white tin, the metal (against the real difference in Mehl et al., arXiv:2010.07168). So a metal's formation energy can be about 0.1 eV too high for each Sn atom, as our fit to measured intermetallics also finds, with a wide scatter. That changes its energy above the hull only where elemental Sn is a competing phase."], "values": {"formation_energy_eV_per_atom": -0.859, "energy_above_hull_meV_per_atom": 0, "cohesive_energy_eV_per_atom": 5.66, "band_gap_eV": 0.0, "states_at_fermi_level_per_eV_per_atom": 0.45, "unenhanced_sommerfeld_coefficient_mJ_per_K2_per_mol_of_atoms": 1.05, "density_g_per_cm3": 10.47, "volume_Å3_per_atom": 18.82, "magnetic_order": "none", "formation_energy_with_spin_orbit_eV_per_atom": -0.847, "band_gap_with_spin_orbit_eV": 0.0, "states_at_fermi_level_with_spin_orbit_per_eV_per_atom": 0.48, "dimensions_of_bonding": 3, "is_polar": false, "nearest_neighbours_Å": {"Ir–Sn": 2.7, "Sc–Ir": 2.89}, "neighbours": {"Sc": "5 Ir (4 at 2.89 and 1 at 2.97 Å), 6 Sn (2 at 3.02 and 4 at 3.15 Å) and 2 Sc at 3.46 Å", "Ir1": "6 Sn at 2.70 Å and 3 Sc at 2.97 Å", "Ir2": "3 Sn at 2.75 Å and 6 Sc at 2.89 Å", "Sn": "4 Ir (2 at 2.70 and 2 at 2.75 Å) and 6 Sc (2 at 3.02 and 4 at 3.15 Å)"}, "shortest_distances_of_other_pairs_Å": {"Ir–Ir": 3.46, "Sn–Sn": 3.46}, "lowest_mixture_of_other_formulas": [{"formula": "Sc3Ir2Sn3", "space_group": "P-62m", "share_of_atoms": 0.533, "formation_energy_eV_per_atom": -0.803, "structure_is_from": "Alexandria"}, {"formula": "Sc2Ir3Sn2", "space_group": "R3m", "share_of_atoms": 0.467, "formation_energy_eV_per_atom": -0.841, "structure_is_by_analogy": true}], "energy_above_that_mixture_meV_per_atom": -38}, "structure": {"cell": {"a": 7.518, "c": 3.46}, "sites": [["Sc", "3f", 0.3944, 0, 0], ["Ir", "1a", 0, 0, 0], ["Ir", "2d", "1/3", "2/3", 0.5], ["Sn", "3g", 0.7244, 0, 0.5]], "relaxed_in": "r²SCAN", "before_relaxation": {"source": "a calculated one, made by putting other elements into a structure from the Materials Project or the Crystallography Open Database and relaxing it with the learned potential PET-OMat", "space_group": "P-62m", "cell": {"a": 7.609, "c": 3.432}, "sites": [["Sc", "3f", 0.3918, 0, 0], ["Ir", "1a", 0, 0, 0], ["Ir", "2d", "1/3", "2/3", 0.5], ["Sn", "3g", 0.7223, 0, 0.5]]}}, "notes_on_the_results": {"notes": ["Learned potentials relaxed some other structures of this formula and put them higher, and DFT didn't calculate them. The nearest is in space group Pnma, and is estimated to lie about 85 meV per atom higher.", "The relaxed crystal is itself among the listed phases, one built by analogy with a form of LuIrSn.", "No lower state came from starting with parallel or opposed spins."]}, "run_times": {"relaxation_and_ground_state": ["The learned potential PET-MAD, first guess at the structure, which DFT may not use (9 atoms): 12 s on 4 vCPUs (AMD EPYC).", "Our DFT code, r²SCAN single point, 10 runs: from 6 s (9 atoms, 250 k-points, light settings) to 98 s (18 atoms, 5×5×5 k-mesh, spin-polarised, light settings) on 4 vCPUs, summing to 5.3 min.", "Our DFT code, r²SCAN single point (18 atoms, 180 k-points, spin-polarised, light settings): 23 s on 16 vCPUs (AMD EPYC).", "Our DFT code, r²SCAN relaxation (9 atoms, 275 k-points, 5 steps): 23 s on 4 vCPUs (Intel Xeon 6975P-C).", "Our DFT code, r²SCAN single point with band energies (9 atoms, 297 k-points, bands at 140 k-points): 9 s on 16 vCPUs (AMD EPYC).", "Our DFT code, r²SCAN single point with density of states (9 atoms, 144 k-points, 1,152-point k-mesh for the density of states): 17 s on 4 vCPUs (Intel Xeon 6975P-C).", "Our DFT code, r²SCAN+SOC single point with density of states (9 atoms, 144 k-points, 1,152-point k-mesh for the density of states): 18 s on 16 vCPUs (AMD EPYC).", "Together these used 38 vCPU-minutes."]}}